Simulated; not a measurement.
{"formula": "BaFeO2Br", "space_group": "C2/m", "property": "band gap", "method": {"name": "HSE06, without phonons or spin–orbit coupling", "program": "dft", "known_error": "In our tests on 44 magnetic insulators of 3d metals, HSE06 missed the measured gap, mostly an edge of absorption, by 0.7 eV on average, and was usually too wide."}, "notes": ["Whether the gap is direct is judged in the zone of the magnetic cell, which is twice as large as the crystal's primitive cell and folds its bands.", "Excitations within a partly filled d shell can absorb light far below this gap.", "The remaining notes are on the crystal's structure and ground state.", "r²SCAN+U can choose the wrong magnetic order, or give one to a crystal that really has none."], "caution": "The crystal's structure or ground state is in some doubt; see the notes after the results.", "values": {"band_gap_eV": 3.51, "gap_type": "direct", "least_direct_gap_eV": 3.51, "sizes_of_the_largest_moments_within_atomic_spheres_μB": {"Fe": 3.87, "O": 0.13}}, "structure": {"cell": {"a": 10.283, "b": 4.074, "c": 10.509, "beta": 102.22}, "sites": [["Ba", "4i", 0.0974, 0, 0.2709], ["Fe", "4i", 0.3615, 0, 0.9986], ["O", "4i", 0.1828, 0, 0.0351], ["O", "4i", 0.4789, 0, 0.8702], ["Br", "4i", 0.1636, 0, 0.615]], "relaxed_in": "r²SCAN+U (U = 2.5 eV on Fe)", "starting_structure": "a guess, made by putting other elements into a structure that a learned potential had relaxed, and scaling its cell"}, "ground_state": {"method": "r²SCAN+U", "program": "dft", "energy_above_hull_meV_per_atom": 82, "band_gap_eV": 2.52, "magnetic_order": "antiferromagnetic"}, "notes_on_the_results": {"notes": ["The remaining notes are on the crystal's structure and ground state.", "In its magnetic order, a distortion strains the crystal by up to 0.3% and shifts atoms by up to 0.02 Å, which is averaged out in the structure that is given."]}, "run_times": {"this_property": ["HSE06 single point with band energies (20 atoms, 18 k-points, bands at 8 k-points, spin-polarised): 74 s on 16 vCPUs (Intel Xeon)."]}}